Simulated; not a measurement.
{"formula": "LaTiPt2Cu", "space_group": "I-4m2", "property": "electric field gradients and quadrupole couplings", "method": {"name": "r²SCAN", "program": "dft", "known_error": "These runs use's own PAW data, which differ from the ground state's."}, "notes": ["The gradients are for atoms at rest. Vzz is the tensor's principal value of largest size. A coupling is the size of eQVzz/h, for the isotope's tabulated quadrupole moment Q (Stone, IAEA, INDC(NDS)-0833, 2021).", "Spin–orbit coupling is left out, which can move the gradients at and beside Pt. In our tests it moved some heavy elements' by next to nothing, and Bi's in Bi₂Se₃ by over half.", "We haven't compared a gradient at Pt with measurement, so the known error doesn't cover it."], "caution": "Some of these results are doubtful; see the notes after them.", "structure": {"cell": {"a": 3.974, "c": 12.233}, "sites": [["La", "2a", 0, 0, 0], ["Ti", "2c", 0, 0.5, 0.25], ["Pt", "4e", 0, 0, 0.3867], ["Cu", "2d", 0, 0.5, 0.75]], "relaxed_in": "r²SCAN", "starting_structure": "a calculated one from the Alexandria database"}, "values": {"sites": {"La": {"Vzz_1e21_V_per_m2": 7.28, "asymmetry": 0.0, "isotope": "139La", "quadrupole_coupling_size_MHz": 36.2, "highest_NQR_line_MHz": 7.77}, "Ti": {"Vzz_1e21_V_per_m2": -0.01}, "Pt": {"Vzz_1e21_V_per_m2": -30.8, "asymmetry": 0.96, "Vzz_axis": "along c (towards a neighbouring Pt)"}, "Cu": {"Vzz_1e21_V_per_m2": -2.61, "asymmetry": 0.0, "isotope": "63Cu", "quadrupole_coupling_size_MHz": 13.9, "highest_NQR_line_MHz": 6.94}}}, "ground_state": {"method": "r²SCAN", "program": "dft", "energy_above_hull_meV_per_atom": 106, "magnetic_order": "none"}, "notes_on_the_results": {"notes": ["By Löwdin's projections in the DFT code, Pt's d orbitals hold 9.00 electrons, and dxy + dx²−y² − (dxz + dyz)/2 − dz² is +0.06, with z along the axis of Vzz. These counts move charge from anions to cations, so they compare only between sites with like neighbours, and to about 0.03 electron. A positive imbalance makes Vzz more positive, but uneven p orbitals, which aren't counted, often outweigh it.", "The gradient at Pt is what is left of large parts that cancel.", "At La, Ti and Cu, a coarser mesh of k-points may change the gradient by up to a quarter, or by 0.04 × 10²¹ V/m² where it is small.", "At Ti the asymmetry comes out as 0.00, and 49Ti's coupling and highest NQR line as 0.034 and 0.007 MHz. Only Vzz is given as a value, and it shows only that the gradient is near zero, since in a metal so small a one may be mostly the k-mesh's noise.", "Where the asymmetry is near 1, Vzz's sign and axis say little."]}, "run_times": {"this_property": ["r²SCAN single point with electric field gradients (5 atoms, 3,969 k-points): 56 s on 4 vCPUs (Intel Xeon).", "r²SCAN single point with electric field gradients on a coarser k-mesh as a check (5 atoms, 1,944 k-points): 44 s on 4 vCPUs (Intel Xeon).", "r²SCAN single point (5 atoms, 972 k-points): 41 s on 4 vCPUs (Intel Xeon).", "Together these used 9.4 vCPU-minutes."]}}